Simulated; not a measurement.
{"material": "TaN on Ga₂AsP(001)", "family": "semiconductors under one contact", "design": {"semiconductor": "Ga2AsP", "face": "(001)", "contact": "TaN"}, "name": "TaN on Ga₂AsP(001)", "semiconductor": "Ga2AsP", "semiconductor_face": "(001)", "contact": "TaN", "contact_structure": "rock salt", "contact_space_group": "Fm-3m", "spin": "none, so any magnetic order is left out", "terminating_element": null, "segregated_element": null, "method": "Periodic cells of alternating semiconductor and contact, each with two interfaces and its own orientation of the contact, which takes the strain. The learned potential PET-MAD chose each cell's endings and arrangement. Our DFT code then relaxed all but the semiconductor's middle in r²SCAN (PAW, 480 eV). A barrier joins r²SCAN's Fermi level to the bulk's HSE06 band edges through the electrostatic potential in that middle, with spin–orbit coupling in the valence edge. It and the interface energy are means of the cell's two interfaces. The interface energy is against the bulk semiconductor and a bulk supercell of the strained contact that is free to distort, at the chemical potentials given, which are in the middle of any range that is left free, and against the pure element for any added atoms. That supercell has the area in which the cell was searched, and is at least 8 Å thick. The interface energy with no reservoir has each cell at the potentials that favour it least, of those that the two crystals allow with the difference between the two mixed elements held as given. A relaxation has settled once its forces are under 0.12 eV/Å and the next step promises under 0.03 eV, or once they are under 0.35 eV/Å and two steps have gained under 0.03 eV.", "check_against_measurements": {"summary": "The calculated electron barriers were compared with 84 published values, for cleanly laid metals and a few silicides on 16 semiconductors, and their difference between two semiconductors under one contact was 0.42 eV off (root mean square), or 0.38 eV without two partly finished cases. Diamond, SiC, GaN and ZnO were then set aside, as their barriers had been 0.6 to 1.2 eV off in separate checks of changing the contact, and on the other eleven it was 0.30 eV off, against 0.58 eV for predicting none, with barriers that were 0.16 eV too low on average, and nearly 0.4 eV on ZnS, ZnTe and CdTe. The difference between two contacts on one III–V crystal was worse than predicting none, and so was that between two nitrides or other such compounds on Si or Ge. On Ge, counting a later comparison, six of the seven contacts that were calculated under 0.35 eV measure 0.49 to 0.60. The ordered alloys, InAs, GaSb, AlSb, AlP, BP, BAs, BeTe, CdSe, the polar faces of CdS, compound contacts on any of these but Si and Ge, hole barriers, interface energies and the effect of changing the face are unchecked.", "properties": {"electron barrier": {"bar": "missed, with an error in a change of 0.42 eV, against a bar of 0.40 and 1.50 for predicting no change, once two partly finished cases are counted", "least_change_taken_as_resolved": "0.45 eV"}}, "failed": {"a barrier's change between two contacts on one III–V crystal": "an error in a change of 0.22 eV, against a bar of 0.40 and 0.17 for predicting no change", "a barrier's change between two nitrides or other such compounds on Si or Ge": "an error in a change of 0.36 eV, against a bar of 0.40 and 0.26 for predicting no change"}}, "notes": ["with one cell, the barrier is that of the arrangement found, and another search could give a different one", "arsenic's chemical potential is against its layers as r²SCAN relaxed them, which lie much further apart than in grey arsenic", "every interface is clean and at 0 K; the search lets the outer 3 to 4 Å of each crystal mix, which for a reactive metal can take up most or all of the contact, as that may be only 11 Å thick", "the search is short and can miss the lowest arrangement, and the barriers have no image lowering or band bending", "the k-mesh is shifted to leave out the zone's centre, so states at a band's very edge aren't sampled; a negative barrier means that the Fermi level lies in the band, and its size is rough", "VASP supplied the band edges' small steps from the k-mesh to the true extrema, and the spin–orbit shift", "the two mixed elements' chemical potentials differ as the energies of formation of GaAs and GaP do, or as nearly as the contact allows", "Ga₂AsP is an ordered crystal, which stands for the alloy with equal parts"], "caution": "Some of these results are doubtful; see the notes after them.", "electron_barrier_eV": 1.52, "hole_barrier_eV": 0.29, "hse06_band_gap_eV": 1.81, "interface_energy_J_per_m2": 0.44, "interface_energy_with_no_reservoir_J_per_m2": 1.42, "values_are": "means over the cells", "cells_without_a_result": 0, "barrier_standard_error_eV": 0.14, "barrier_standard_error_is": "from the 0.14 eV by which such a contact's cells usually scatter", "chemical_potentials_against_the_elements_eV": {"Ga": -0.44, "As": -0.44, "P": -0.59, "Ta": -0.96, "N": -0.96}, "cells": [{"contact_face": "(111)", "contact_strains_percent": [3.2, -0.7], "area_angstrom2": 77.2, "formula": "As25Ga49N54P20Ta46", "electron_barrier_eV": 1.52, "hole_barrier_eV": 0.29, "interface_energy_J_per_m2": 0.44, "rough_electron_barriers_at_the_semiconductors_upper_and_lower_faces_from_the_field_in_its_middle_eV": [1.57, 1.46], "k_mesh": [6, 2, 1], "largest_force_eV_per_angstrom": 0.168, "relaxation_settled": false, "thickest_mixed_layer_angstrom": 0.0, "contact_atoms": 100, "contact_atoms_over_3.6_angstrom_from_the_semiconductors": 68, "structure_from_the_learned_potential": {"lattice_angstrom": [[3.93, 3.931, 0.0], [-11.791, 7.861, 0.0], [2.998, -5.438, 40.761]], "species": ["N", "N", "N", "N", "N", "N", "N", "N", "N", "Ta", "Ta", "Ta", "Ta", "Ta", "Ta", "Ta", "Ta", "Ta", "N", "N", "N", "N", "N", "N", "N", "N", "N", "Ga", "Ga", "Ga", "Ga", "Ga", "As", "As", "As", "As", "As", "Ga", "Ga", "Ga", "Ga", "Ga", "P", "P", "P", "P", "P", "Ga", "Ga", "Ga", "Ga", "Ga", "As", "As", "As", "As", "As", "Ga", "Ga", "Ga", "Ga", "Ga", "P", "P", "P", "P", "P", "Ga", "Ga", "Ga", "Ga", "Ga", "As", "As", "As", "As", "As", "Ga", "Ga", "Ga", "Ga", "Ga", "P", "P", "P", "P", "P", "Ga", "Ga", "Ga", "Ga", "Ga", "As", "As", "As", "As", "As", "Ga", "Ga", "Ga", "Ga", "Ga", "P", "P", "P", "P", "P", "Ga", "Ga", "Ga", "Ga", "Ga", "As", "As", "As", "As", "As", "Ga", "Ga", "Ga", "Ga", "Ta", "N", "N", "N", "N", "N", "N", "N", "N", "N", "Ta", "Ta", "Ta", "Ta", "Ta", "Ta", "Ta", "Ta", "Ta", "N", "N", "N", "N", "N", "N", "N", "N", "N", "Ta", "Ta", "Ta", "Ta", "Ta", "Ta", "Ta", "Ta", "Ta", "N", "N", "N", "N", "N", "N", "N", "N", "N", "Ta", "Ta", "Ta", "Ta", "Ta", "Ta", "Ta", "Ta", "Ta", "N", "N", "N", "N", "N", "N", "N", "N", "N", "Ta", "Ta", "Ta", "Ta", "Ta", "Ta", "Ta", "Ta", "Ta"], "cartesian_positions_angstrom": [[2.503, 2.864, -15.273], [-4.927, 6.448, -15.269], [-7.167, 8.578, -15.307], [-4.244, 9.254, -15.256], [0.248, 5.002, -15.324], [-2.767, 4.168, -15.318], [-10.405, 7.538, -15.224], [-2.064, 7.216, -15.142], [-0.685, 1.945, -15.148], [1.954, 4.549, -13.967], [-6.317, 5.114, -14.022], [-8.554, 7.152, -14.108], [1.143, 1.515, -14.017], [-3.346, 5.856, -13.888], [-7.658, 10.203, -13.794], [-5.47, 8.026, -13.812], [-0.298, 6.711, -13.992], [-1.165, 3.634, -13.813], [-2.436, 2.385, -13.033], [-1.525, 5.446, -13.033], [-5.898, 9.815, -13.008], [-0.225, 0.167, -12.898], [-4.513, 4.522, -12.898], [-3.724, 7.645, -12.87], [0.622, 3.34, -12.913], [-8.869, 8.85, -12.879], [-6.845, 6.919, -12.856], [-7.865, 7.857, -11.326], [3.286, 3.987, -10.962], [-3.268, 7.83, -10.964], [0.831, 3.83, -10.965], [-4.753, 4.042, -10.976], [0.0, 5.898, -9.864], [-7.798, 9.799, -9.796], [-7.922, 5.922, -9.796], [-3.953, 5.911, -9.672], [0.025, 1.962, -9.67], [-1.922, 5.825, -8.33], [-2.014, 2.03, -8.33], [-9.77, 9.747, -8.301], [-5.947, 5.972, -8.302], [-5.894, 9.82, -8.299], [-9.818, 7.829, -6.929], [-5.901, 3.931, -6.996], [-5.906, 7.887, -6.926], [1.972, 3.924, -6.996], [-1.966, 3.926, -6.92], [-7.861, 7.862, -5.61], [-3.93, 3.931, -5.61], [-3.93, 7.862, -5.61], [0.0, 0.0, -5.61], [0.0, 3.931, -5.61], [-7.861, 9.827, -4.171], [-3.93, 5.896, -4.171], [-7.861, 5.896, -4.171], [0.0, 1.965, -4.171], [0.0, 5.896, -4.171], [-9.826, 9.827, -2.731], [-5.896, 5.896, -2.731], [-5.896, 9.827, -2.731], [-1.965, 1.965, -2.731], [-1.965, 5.896, -2.731], [-9.826, 7.862, -1.39], [-5.896, 3.931, -1.39], [-5.896, 7.862, -1.39], [1.965, 3.931, -1.39], [-1.965, 3.931, -1.39], [-7.861, 7.862, -0.048], [-3.93, 3.931, -0.048], [-3.93, 7.862, -0.048], [0.0, 0.0, -0.048], [0.0, 3.931, -0.048], [-7.861, 9.827, 1.39], [-3.93, 5.896, 1.39], [-7.861, 5.896, 1.39], [0.0, 1.965, 1.39], [0.0, 5.896, 1.39], [-9.826, 9.827, 2.83], [-5.896, 5.896, 2.83], [-5.896, 9.827, 2.83], [-1.965, 1.965, 2.83], [-1.965, 5.896, 2.83], [-9.826, 7.862, 4.172], [-5.896, 3.931, 4.172], [-5.896, 7.862, 4.172], [1.965, 3.931, 4.172], [-1.965, 3.931, 4.172], [-7.861, 7.862, 5.513], [-3.93, 3.931, 5.513], [-3.93, 7.862, 5.513], [0.0, 0.0, 5.513], [0.0, 3.931, 5.513], [-7.859, 9.827, 6.946], [-3.919, 5.882, 6.948], [-7.875, 5.9, 6.934], [-0.003, 1.97, 6.959], [-0.003, 5.9, 6.952], [-5.908, 5.86, 8.352], [-5.897, 9.857, 8.392], [-9.815, 9.821, 8.394], [-1.976, 2.007, 8.409], [-1.957, 5.87, 8.411], [-5.867, 7.838, 9.647], [1.977, 3.946, 9.698], [-2.023, 7.843, 9.722], [-9.827, 7.875, 9.772], [-1.959, 3.944, 9.811], [-7.766, 7.846, 11.02], [-4.018, 4.0, 11.086], [-3.996, 7.78, 11.095], [-0.061, 0.082, 11.118], [0.099, 3.903, 11.135], [-7.789, 9.828, 12.425], [0.028, 5.947, 12.467], [-7.775, 5.854, 12.464], [0.047, 1.986, 12.675], [-4.154, 5.894, 12.665], [-1.946, 5.302, 13.677], [-9.78, 6.578, 13.697], [-2.021, 2.837, 13.79], [-9.623, 9.023, 13.748], [-6.219, 5.436, 14.526], [-3.539, 8.072, 15.471], [-6.694, 7.069, 15.515], [-4.57, 4.909, 15.588], [-1.535, 5.701, 15.642], [-5.912, 10.122, 15.643], [-8.975, 9.245, 15.67], [-2.366, 2.63, 15.748], [0.63, 3.56, 15.822], [-0.229, 0.496, 15.834], [2.417, 3.145, 16.559], [-7.11, 8.742, 16.534], [0.172, 5.358, 16.666], [-4.772, 6.871, 16.613], [-0.593, 2.235, 16.834], [-2.927, 4.492, 16.622], [-10.256, 7.898, 16.843], [-1.915, 7.509, 16.834], [-8.076, 5.767, 16.815], [-7.734, 10.501, 18.067], [-1.13, 4.053, 18.051], [-5.513, 8.339, 18.041], [1.893, 4.777, 18.082], [1.233, 1.843, 17.982], [-6.175, 5.496, 17.919], [-3.319, 6.145, 18.035], [-8.348, 7.612, 17.988], [-3.978, 3.188, 18.014], [-1.476, 5.893, 19.153], [-2.331, 2.662, 19.358], [-3.611, 8.028, 19.14], [-4.662, 4.813, 19.278], [-5.807, 10.194, 19.129], [-6.801, 6.965, 19.329], [-0.167, 0.608, 19.222], [-9.021, 9.172, 19.349], [0.596, 3.418, 19.262], [0.116, 5.206, 20.484], [-0.57, 2.253, 20.641], [-2.05, 7.419, 20.608], [-2.77, 4.595, 20.373], [-8.201, 5.662, 20.593], [-4.882, 6.726, 20.444], [-10.387, 7.753, 20.574], [-7.082, 8.852, 20.372], [2.432, 3.2, 20.516], [-3.322, 6.072, 21.873], [-4.042, 3.168, 21.648], [-5.578, 8.296, 21.866], [-6.279, 5.358, 21.639], [-7.704, 10.351, 21.806], [-8.486, 7.575, 21.689], [1.932, 4.997, 21.7], [1.193, 1.734, 21.786], [-1.25, 3.947, 21.826], [-1.401, 5.823, 22.96], [-2.507, 2.586, 23.149], [-3.667, 7.963, 22.882], [-4.746, 4.752, 23.075], [-5.86, 10.219, 23.017], [-6.921, 6.855, 23.059], [-0.33, 0.39, 22.99], [-8.927, 9.216, 23.152], [0.677, 3.621, 22.885], [-5.033, 6.676, 24.227], [-2.13, 7.38, 24.346], [-7.113, 8.729, 24.2], [-8.159, 5.548, 24.349], [2.238, 3.073, 24.388], [-10.313, 8.038, 24.266], [0.149, 5.169, 24.394], [-0.567, 2.275, 24.207], [-2.842, 4.469, 24.195]]}, "structure_relaxed_in_r2scan": {"lattice_angstrom": [[3.93, 3.931, 0.0], [-11.791, 7.861, 0.0], [3.103, -5.476, 40.68]], "species": ["N", "N", "N", "N", "N", "N", "N", "N", "N", "Ta", "Ta", "Ta", "Ta", "Ta", "Ta", "Ta", "Ta", "Ta", "N", "N", "N", "N", "N", "N", "N", "N", "N", "Ga", "Ga", "Ga", "Ga", "Ga", "As", "As", "As", "As", "As", "Ga", "Ga", "Ga", "Ga", "Ga", "P", "P", "P", "P", "P", "Ga", "Ga", "Ga", "Ga", "Ga", "As", "As", "As", "As", "As", "Ga", "Ga", "Ga", "Ga", "Ga", "P", "P", "P", "P", "P", "Ga", "Ga", "Ga", "Ga", "Ga", "As", "As", "As", "As", "As", "Ga", "Ga", "Ga", "Ga", "Ga", "P", "P", "P", "P", "P", "Ga", "Ga", "Ga", "Ga", "Ga", "As", "As", "As", "As", "As", "Ga", "Ga", "Ga", "Ga", "Ga", "P", "P", "P", "P", "P", "Ga", "Ga", "Ga", "Ga", "Ga", "As", "As", "As", "As", "As", "Ga", "Ga", "Ga", "Ga", "Ta", "N", "N", "N", "N", "N", "N", "N", "N", "N", "Ta", "Ta", "Ta", "Ta", "Ta", "Ta", "Ta", "Ta", "Ta", "N", "N", "N", "N", "N", "N", "N", "N", "N", "Ta", "Ta", "Ta", "Ta", "Ta", "Ta", "Ta", "Ta", "Ta", "N", "N", "N", "N", "N", "N", "N", "N", "N", "Ta", "Ta", "Ta", "Ta", "Ta", "Ta", "Ta", "Ta", "Ta", "N", "N", "N", "N", "N", "N", "N", "N", "N", "Ta", "Ta", "Ta", "Ta", "Ta", "Ta", "Ta", "Ta", "Ta"], "cartesian_positions_angstrom": [[2.52, 2.986, -15.16], [-4.936, 6.428, -15.218], [-7.152, 8.554, -15.254], [-4.337, 9.178, -15.201], [0.29, 4.933, -15.209], [-2.652, 4.171, -15.202], [-10.397, 7.486, -15.243], [-2.163, 7.198, -15.233], [-0.729, 1.916, -15.172], [1.96, 4.535, -13.664], [-6.344, 5.054, -14.068], [-8.551, 7.105, -14.133], [1.2, 1.459, -14.052], [-3.359, 5.84, -13.845], [-7.758, 10.119, -13.82], [-5.496, 8.059, -13.711], [-0.244, 6.788, -14.132], [-1.215, 3.709, -13.702], [-2.408, 2.386, -12.934], [-1.539, 5.497, -13.009], [-5.926, 9.807, -12.977], [-0.161, 0.162, -12.888], [-4.546, 4.534, -12.908], [-3.74, 7.614, -12.849], [0.591, 3.267, -12.918], [-8.874, 8.801, -12.811], [-6.844, 6.83, -12.868], [-7.927, 7.809, -11.304], [3.346, 3.985, -10.958], [-3.255, 7.803, -10.937], [0.842, 3.85, -10.941], [-4.748, 4.023, -10.989], [0.001, 5.9, -9.857], [-7.821, 9.778, -9.798], [-7.931, 5.899, -9.79], [-3.951, 5.883, -9.662], [0.044, 1.971, -9.66], [-1.924, 5.828, -8.314], [-2.011, 2.041, -8.32], [-9.766, 9.754, -8.266], [-5.943, 5.967, -8.289], [-5.908, 9.827, -8.293], [-9.818, 7.83, -6.927], [-5.903, 3.929, -6.992], [-5.909, 7.888, -6.932], [1.977, 3.938, -6.995], [-1.962, 3.931, -6.917], [-7.861, 7.862, -5.61], [-3.93, 3.931, -5.61], [-3.93, 7.862, -5.61], [0.0, 0.0, -5.61], [0.0, 3.931, -5.61], [-7.861, 9.827, -4.171], [-3.93, 5.896, -4.171], [-7.861, 5.896, -4.171], [0.0, 1.965, -4.171], [0.0, 5.896, -4.171], [-9.826, 9.827, -2.731], [-5.896, 5.896, -2.731], [-5.896, 9.827, -2.731], [-1.965, 1.965, -2.731], [-1.965, 5.896, -2.731], [-9.826, 7.862, -1.39], [-5.896, 3.931, -1.39], [-5.896, 7.862, -1.39], [1.965, 3.931, -1.39], [-1.965, 3.931, -1.39], [-7.861, 7.862, -0.048], [-3.93, 3.931, -0.048], [-3.93, 7.862, -0.048], [0.0, 0.0, -0.048], [0.0, 3.931, -0.048], [-7.861, 9.827, 1.39], [-3.93, 5.896, 1.39], [-7.861, 5.896, 1.39], [0.0, 1.965, 1.39], [0.0, 5.896, 1.39], [-9.826, 9.827, 2.83], [-5.896, 5.896, 2.83], [-5.896, 9.827, 2.83], [-1.965, 1.965, 2.83], [-1.965, 5.896, 2.83], [-9.826, 7.862, 4.172], [-5.896, 3.931, 4.172], [-5.896, 7.862, 4.172], [1.965, 3.931, 4.172], [-1.965, 3.931, 4.172], [-7.861, 7.862, 5.513], [-3.93, 3.931, 5.513], [-3.93, 7.862, 5.513], [0.0, 0.0, 5.513], [0.0, 3.931, 5.513], [-7.859, 9.827, 6.947], [-3.917, 5.884, 6.953], [-7.876, 5.9, 6.938], [-0.004, 1.971, 6.962], [0.001, 5.899, 6.954], [-5.909, 5.865, 8.352], [-5.9, 9.859, 8.394], [-9.815, 9.804, 8.392], [-1.975, 2.0, 8.408], [-1.954, 5.874, 8.41], [-5.868, 7.841, 9.653], [1.981, 3.932, 9.691], [-2.022, 7.85, 9.724], [-9.826, 7.87, 9.786], [-1.965, 3.942, 9.8], [-7.766, 7.848, 11.018], [-4.021, 4.003, 11.077], [-3.994, 7.774, 11.087], [-0.062, 0.068, 11.11], [0.092, 3.889, 11.09], [-7.792, 9.822, 12.441], [0.017, 5.922, 12.449], [-7.78, 5.845, 12.459], [0.057, 2.0, 12.658], [-4.149, 5.897, 12.67], [-1.951, 5.32, 13.69], [-9.773, 6.55, 13.719], [-2.028, 2.789, 13.751], [-9.639, 8.984, 13.74], [-6.23, 5.39, 14.496], [-3.516, 8.023, 15.471], [-6.675, 7.004, 15.491], [-4.563, 4.872, 15.55], [-1.459, 5.752, 15.652], [-5.857, 10.076, 15.675], [-8.914, 9.181, 15.665], [-2.302, 2.577, 15.712], [0.706, 3.515, 15.803], [-0.188, 0.473, 15.771], [2.504, 3.084, 16.475], [-7.051, 8.676, 16.507], [0.221, 5.288, 16.823], [-4.744, 6.834, 16.6], [-0.54, 2.217, 16.715], [-2.836, 4.439, 16.373], [-10.239, 7.879, 16.921], [-1.853, 7.47, 16.859], [-8.045, 5.696, 16.818], [-7.722, 10.401, 18.0], [-1.145, 3.889, 17.99], [-5.516, 8.304, 18.019], [2.059, 4.814, 18.046], [1.263, 1.88, 17.966], [-6.112, 5.483, 17.915], [-3.236, 6.015, 17.964], [-8.289, 7.556, 17.97], [-3.909, 3.302, 17.88], [-1.37, 5.734, 19.086], [-2.499, 2.646, 19.316], [-3.598, 7.958, 19.048], [-4.568, 4.81, 19.312], [-5.831, 10.177, 19.107], [-6.722, 6.962, 19.388], [-0.049, 0.487, 19.202], [-8.976, 9.154, 19.338], [0.749, 3.487, 19.242], [0.148, 5.126, 20.539], [-0.659, 2.28, 20.375], [-2.069, 7.304, 20.49], [-2.668, 4.53, 20.441], [-8.165, 5.533, 20.503], [-4.811, 6.705, 20.421], [-10.276, 7.702, 20.616], [-7.051, 8.859, 20.441], [2.557, 3.106, 20.532], [-3.265, 6.066, 21.898], [-4.097, 3.104, 21.538], [-5.47, 8.254, 21.886], [-6.231, 5.285, 21.515], [-7.572, 10.348, 21.94], [-8.362, 7.419, 21.586], [2.017, 4.919, 21.636], [1.076, 1.739, 21.601], [-1.066, 3.845, 21.887], [-1.378, 5.782, 22.936], [-2.559, 2.502, 23.005], [-3.55, 7.962, 22.884], [-4.68, 4.68, 22.976], [-5.679, 10.11, 23.007], [-6.829, 6.807, 23.031], [-0.196, 0.403, 22.992], [-9.033, 9.08, 22.923], [0.873, 3.533, 22.934], [-4.922, 6.582, 24.095], [-2.01, 7.408, 24.36], [-7.144, 8.717, 24.117], [-7.971, 5.511, 24.381], [2.478, 2.955, 24.349], [-10.147, 7.925, 24.286], [0.214, 5.103, 24.368], [-0.634, 2.283, 24.056], [-2.809, 4.357, 24.093]]}}], "notes_on_the_results": {"notes": ["the relaxation of cell 1 stopped before it had settled, so those values aren't a fully relaxed interface's", "at this strain the contact's ideal crystal is unstable, and distorts in the cell as it does in the bulk; the interface energy is rough, since a thin film needn't distort just as that bulk does, and each 0.03 eV an atom between them is worth about 0.3 J/m², or 31% of a typical 1 J/m²", "the search could add or remove atoms at the chemical potentials given, as if from a reservoir, and the interface energy includes what that gained; had the two crystals been their only source, with pure elements left over or the alloy's proportions shifted, the same cells would give 1.42 J/m², or less if those elements reacted in turn", "along (001) this ordered alloy is a stack of pure planes, and the search tried only three of each face's four endings, so which parent compound's layer meets the contact, and a surplus of up to a plane, may come from that limit or from only a slight preference"]}, "run_times": ["structure search with the learned potential PET-MAD, 5 runs (189 to 223 atoms): 466 to 1,341 s each on 16 vCPUs (AMD EPYC, Intel Xeon).", "r²SCAN relaxation in our DFT code (194 atoms): 2,951 s on 16 vCPUs (AMD EPYC).", "r²SCAN single point in our DFT code (194 atoms): 293 s on 60 vCPUs (AMD EPYC).", "relaxation of the strained bulk contact with the learned potential PET-MAD (2 atoms): 9 s on 4 vCPUs (AMD EPYC).", "relaxations of a shaken bulk supercell with the learned potential PET-MAD (72 atoms): 57 s on 16 vCPUs (AMD EPYC).", "r²SCAN relaxation of a bulk supercell of the contact in our DFT code (72 atoms): 568 s on 16 vCPUs (Intel Xeon).", "r²SCAN single point of a bulk supercell of the contact in our DFT code, 2 runs (72 atoms): 160 to 177 s each on 16 vCPUs (AMD EPYC, Intel Xeon).", "r²SCAN single points of the bulk references in our DFT code (2 atoms): 4 s on 16 vCPUs (AMD EPYC)."]}